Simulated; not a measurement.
{"formula": "Ca2AgSi3", "space_group": "Fmmm", "property": "surface energy and work function", "of": {"face": "(1 1 1)", "termination": "AgSi, with 2 Ca at 0.44 Å beneath it as cut"}, "method": {"name": "r²SCAN on a slab", "program": "dft", "known_error": "In our r²SCAN tests, work functions were 0.2 eV too low on average and up to 0.7 (37 faces of 16 crystals), and five elements' mean surface energies within 21% of measurement; compounds' are untested."}, "notes": ["Those differ slightly, which adds to the error of any difference between the runs, and can by itself fail a check.", "The surface stress is rough: in our test on one face of a metal, it went from 0.8 to 1.9 N/m with the mesh and the thickness.", "The cut breaks 17.2 Ca–Si (3.25 to 3.26 Å), 8.6 Ca–Ag (3.23 to 3.24 Å) and 4.3 Ag–Si (2.45 Å) bonds per nm², for the two new faces together.", "The slab is bare and stoichiometric. A learned potential (PET-OMat) chose its cut and starting positions, from which r²SCAN relaxed it. A reconstruction may have been missed, and no other thickness was tried."], "values": {"surface_energy_J_per_m2": 0.92, "work_function_eV": 3.42, "tensile_surface_stress_averaged_over_directions_N_per_m": 0.3, "outer_atoms_move_out_from_slab_middle_A": {"Si": 0.07, "Ag": -0.24}}, "structure": {"cell": {"a": 8.295, "b": 8.657, "c": 14.351}, "sites": [["Ca", "8f", 0.25, 0.25, 0.25], ["Ca", "8h", 0, 0.2473, 0], ["Ag", "8i", 0, 0, 0.3334], ["Si", "8i", 0, 0, 0.162], ["Si", "16n", 0.2441, 0, 0.081]], "relaxed_in": "r²SCAN", "starting_structure": "a measured one from the Crystallography Open Database", "slab": {"atoms": 24, "thickness_A": 11.1, "surface_cell": {"a": 5.99, "b": 8.29, "gamma": 110.3}}}, "ground_state": {"method": "r²SCAN", "program": "dft", "energy_above_hull_meV_per_atom": 0, "magnetic_order": "none"}, "notes_on_the_results": {"notes": ["Another cut of this face gives 1.02 J/m²."]}, "run_times": {"this_property": ["The learned potential PET-OMat, first guess at the structure, which DFT may not use (12 atoms): 8 s on 4 vCPUs (Intel Xeon).", "The learned potential PET-OMat, screening and relaxations of candidate slabs, 3 runs (at most 112 atoms): from 35 s (1 face) to 3.2 min (13 faces) on 16 vCPUs (AMD EPYC), summing to 4.6 min.", "r²SCAN relaxation in a fixed cell, 6 runs (cell with vacuum): from 26 s (24 atoms, 49 k-points, 5 steps) to 67 s (48 atoms, 25 k-points, 6 steps) on 16 vCPUs (AMD EPYC), summing to 4.1 min.", "r²SCAN single point, 9 runs: from 19 s (12 atoms, 735 k-points) to 68 s (48 atoms, 49 k-points, cell with vacuum) on 16 vCPUs (AMD EPYC), summing to 5.6 min.", "r²SCAN single point (36 atoms, 49 k-points, cell with vacuum): 86 s on 16 vCPUs (AMD EPYC).", "Together these used 4.2 vCPU-hours.", "These runs were for 6 cuts of its faces together."]}}